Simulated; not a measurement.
{"material": "amorphous Hf₅₂Al₄₀La₈ oxide", "family": "amorphous high-κ oxides", "design": {"base": "Hf", "second": "Al", "second_percent": 40, "third": "La", "third_percent": 8, "fourth": null, "fourth_percent": 0, "nitrogen": 0}, "nominal_atomic_percent": {"Al": 14.49, "Hf": 18.84, "La": 2.9, "O": 63.77}, "method": "One cell of this glass, which learned potentials quenched from the melt and DFT then relaxed. One cell's values scatter about the glass's. Springs kept the hot anions from pairing. So fast a quench leaves more disorder than a real glass has, and the composition may really crystallise or unmix. VASP then calculated the cells in r²SCAN+rVV10 at one k-point, without spin. A cell counts as relaxed if no force is over 0.15 eV/Å. A learned potential proposes how the ions follow a strain or a field, and directions in which it slides are pinned. That can leave one cell's modulus a fifth too high. The moduli are Voigt's averages, an upper bound. Neighbours are counted within 1.32 times the cation's usual distance to its three nearest anions, and their means are over the cations. The mean bond length averages each kind of bond's median. The formation energy is from the elements' crystals and molecules, whose runs had their own cutoff and k-meshes, with no correction. The electrons' responses are plain r²SCAN's. The spectrum is of independent electrons on a finer mesh, with the empty bands raised by HSE06's shift. Tauc's line is fitted where α is 30,000 to 200,000 per cm, and no gap is given where it ends well below the cells' lowest transitions. The index is at 633 nm, from ε∞ in a finite field, with that spectrum's dispersion.", "check_against_measurements": {"summary": "Against measurements on dense films and bulk glasses of oxides and oxynitrides, this method's mean error, and its root-mean-square error in a change, were: density 1% low and 5% (45 cases); Young's modulus 18% low and 21% (29 cases); index 1% high and 3% (34 cases); dielectric constant κ 3% low and 37% (76 cases); Tauc gap 13% low and 23% (31 cases, and 1 with no value). Over amorphous materials of all sorts, they were 1% high and 2% for 50 bond lengths, and 1% high and 13% for 53 coordination numbers. No formation energy or thermal conductivity was compared.", "properties": {"density": {"bar": "met", "least_change_taken_as_resolved": "12%"}, "Young's modulus": {"bar": "missed, with an error in a change of 21% (23% among films), against a bar of 11% and 64% for predicting no change", "least_change_taken_as_resolved": "26%"}, "refractive index": {"bar": "missed, with an error in a change of 4.1% among films, against a bar of 3.5% and 19% for predicting no change", "least_change_taken_as_resolved": "7%"}, "dielectric constant κ": {"bar": "missed, with an error in a change of 37% (45% among films), against a bar of 15% and 90% for predicting no change", "least_change_taken_as_resolved": "57%"}, "Tauc gap": {"bar": "missed, with an error in a change of 23%, against a bar of 9% and 39% for predicting no change", "least_change_taken_as_resolved": "26%"}, "mean bond length": {"bar": "missed, with an error in a change of 2.7% among films, against a bar of 2% and 22% for predicting no change", "least_change_taken_as_resolved": "4%"}, "mean coordination number": {"bar": "missed, with an error in a change of 13% (15% among films), against a bar of 10% and 69% for predicting no change", "least_change_taken_as_resolved": "17%"}}}, "atoms_in_the_cell": {"Al": 15, "Hf": 19, "La": 3, "O": 65}, "density_g_per_cm3": 7.072, "youngs_modulus_gpa": 153.544, "mean_coordination": 5.838, "mean_bond_length_angstrom": 2.051, "formation_energy_ev_per_atom": -3.538, "static_dielectric_constant": 15.118, "refractive_index": 1.943, "tauc_gap_ev": 5.727, "bulk_modulus_gpa": 127.614, "shear_modulus_gpa": 59.08, "electronic_dielectric_constant": 3.684, "hse06_gap_between_levels_at_gamma_ev": 5.651, "failures": [], "structure_from_the_learned_potential": {"cubic_cell_side_angstrom": 10.738, "positions_angstrom": {"Al": [[1.88, 6.446, 2.89], [4.536, 7.959, 5.584], [0.018, 5.989, 1.036], [8.377, 2.827, 4.818], [2.052, 4.938, 9.206], [6.403, 1.413, 6.042], [2.151, 9.755, 4.318], [10.447, 8.495, 3.397], [9.038, 8.175, 1.13], [6.463, 7.225, 0.09], [0.761, 1.54, 4.621], [2.1, 10.636, 0.969], [9.58, 0.048, 0.119], [4.102, 9.85, 9.497], [4.264, 6.689, 8.233]], "Hf": [[8.773, 0.359, 3.258], [6.73, 4.356, 6.992], [10.662, 4.175, 7.363], [7.805, 4.27, 2.05], [5.501, 2.468, 3.316], [5.623, 4.276, 10.367], [3.211, 7.237, 0.35], [5.044, 5.778, 2.856], [10.233, 9.627, 6.313], [8.813, 1.649, 7.784], [8.825, 4.687, 9.957], [3.751, 0.384, 6.393], [3.345, 2.184, 9.134], [0.292, 4.198, 4.101], [9.314, 7.734, 8.854], [8.59, 6.367, 4.585], [6.719, 1.18, 0.053], [1.338, 7.043, 6.087], [6.521, 9.128, 7.935]], "La": [[5.419, 9.481, 2.649], [3.264, 4.121, 5.927], [1.149, 2.952, 0.963]], "O": [[9.564, 5.683, 8.327], [0.921, 3.152, 5.773], [7.324, 8.382, 1.141], [9.574, 4.332, 1.128], [1.442, 2.648, 3.274], [2.217, 0.723, 5.138], [7.568, 5.884, 6.109], [9.657, 9.1, 10.354], [3.855, 9.488, 5.023], [5.037, 7.491, 1.306], [1.64, 3.232, 8.564], [10.402, 5.692, 5.555], [6.562, 3.201, 5.247], [7.088, 4.59, 8.921], [5.726, 10.724, 6.921], [5.565, 1.081, 1.789], [4.458, 4.155, 3.942], [1.971, 5.602, 4.536], [0.775, 4.988, 10.421], [8.549, 9.287, 7.547], [5.016, 1.242, 4.816], [3.482, 4.106, 10.043], [4.908, 5.135, 7.413], [0.446, 0.573, 0.616], [7.473, 3.124, 0.221], [0.031, 7.938, 7.474], [7.077, 5.875, 3.19], [1.37, 7.267, 1.217], [4.585, 8.432, 8.601], [2.82, 1.359, 0.192], [1.554, 5.422, 7.414], [7.197, 5.6, 0.5], [6.894, 2.266, 7.557], [5.09, 6.268, 9.914], [3.259, 5.853, 1.921], [1.455, 9.122, 5.949], [5.776, 10.329, 9.845], [8.37, 0.677, 1.289], [8.981, 4.443, 3.86], [9.487, 6.7, 10.698], [1.386, 7.967, 3.808], [3.056, 9.32, 0.09], [3.94, 2.267, 7.123], [9.486, 8.207, 4.883], [5.615, 4.001, 1.729], [0.803, 5.094, 2.385], [9.733, 7.038, 2.491], [8.083, 1.087, 5.515], [9.702, 3.116, 8.907], [7.254, 10.036, 3.683], [5.284, 2.334, 9.804], [3.231, 0.17, 8.398], [8.466, 0.728, 9.55], [10.403, 0.708, 7.041], [6.003, 8.008, 6.465], [3.362, 7.065, 6.564], [9.7, 9.518, 2.199], [9.897, 2.164, 4.058], [2.497, 10.2, 2.617], [7.293, 7.679, 9.232], [8.97, 3.425, 6.45], [7.53, 2.454, 3.114], [10.673, 10.475, 4.323], [4.734, 7.29, 4.015], [2.734, 6.598, 9.258]]}}, "structure_relaxed_by_dft": {"cubic_cell_side_angstrom": 10.724, "positions_angstrom": {"Al": [[1.876, 6.445, 2.878], [4.536, 7.94, 5.59], [0.017, 5.977, 1.031], [8.355, 2.829, 4.812], [2.041, 4.932, 9.188], [6.382, 1.402, 6.031], [2.156, 9.742, 4.308], [10.435, 8.514, 3.404], [9.032, 8.167, 1.135], [6.462, 7.216, 0.099], [0.752, 1.536, 4.633], [2.109, 10.619, 0.965], [9.571, 0.047, 0.147], [4.093, 9.838, 9.479], [4.256, 6.681, 8.222]], "Hf": [[8.75, 0.376, 3.271], [6.724, 4.336, 6.987], [10.636, 4.169, 7.35], [7.798, 4.262, 2.051], [5.485, 2.463, 3.307], [5.609, 4.278, 10.354], [3.22, 7.221, 0.338], [5.037, 5.769, 2.846], [10.223, 9.617, 6.312], [8.801, 1.625, 7.763], [8.811, 4.669, 9.945], [3.741, 0.374, 6.377], [3.353, 2.182, 9.1], [0.285, 4.186, 4.085], [9.303, 7.726, 8.849], [8.579, 6.369, 4.574], [6.722, 1.188, 0.038], [1.327, 7.041, 6.07], [6.517, 9.128, 7.944]], "La": [[5.399, 9.476, 2.657], [3.245, 4.139, 5.925], [1.2, 2.957, 0.95]], "O": [[9.546, 5.681, 8.321], [0.924, 3.151, 5.764], [7.317, 8.387, 1.136], [9.562, 4.329, 1.133], [1.423, 2.629, 3.254], [2.215, 0.719, 5.117], [7.554, 5.862, 6.093], [9.654, 9.09, 10.348], [3.858, 9.464, 5.013], [5.037, 7.475, 1.316], [1.65, 3.235, 8.542], [10.378, 5.684, 5.54], [6.542, 3.184, 5.24], [7.074, 4.581, 8.91], [5.711, 10.702, 6.903], [5.57, 1.077, 1.776], [4.443, 4.148, 3.935], [1.955, 5.603, 4.524], [0.756, 4.977, 10.396], [8.542, 9.304, 7.55], [5.006, 1.218, 4.79], [3.462, 4.099, 10.047], [4.897, 5.119, 7.427], [0.459, 0.58, 0.62], [7.468, 3.12, 0.222], [0.025, 7.932, 7.462], [7.069, 5.866, 3.186], [1.366, 7.254, 1.206], [4.576, 8.418, 8.592], [2.835, 1.345, 0.174], [1.536, 5.422, 7.4], [7.19, 5.589, 0.502], [6.883, 2.241, 7.556], [5.073, 6.268, 9.921], [3.252, 5.843, 1.909], [1.465, 9.117, 5.946], [5.775, 10.32, 9.8], [8.356, 0.694, 1.298], [8.96, 4.434, 3.861], [9.471, 6.694, 10.692], [1.388, 7.967, 3.802], [3.063, 9.306, 0.095], [3.952, 2.264, 7.094], [9.485, 8.205, 4.893], [5.611, 3.992, 1.727], [0.803, 5.088, 2.382], [9.72, 7.04, 2.504], [8.069, 1.082, 5.503], [9.678, 3.103, 8.885], [7.245, 10.006, 3.687], [5.28, 2.341, 9.783], [3.228, 0.171, 8.38], [8.467, 0.72, 9.548], [10.416, 0.739, 6.996], [6.0, 7.988, 6.477], [3.354, 7.045, 6.556], [9.688, 9.523, 2.192], [9.879, 2.163, 4.066], [2.52, 10.178, 2.61], [7.282, 7.666, 9.225], [8.938, 3.42, 6.444], [7.52, 2.443, 3.12], [10.656, 10.453, 4.315], [4.721, 7.26, 4.027], [2.725, 6.582, 9.237]]}}, "run_times": ["melt and quench on the learned potential PET-MAD-S 1.6 (with VASP's single points, to correct its pressure), 6 runs (97 to 102 atoms): 8,174 to 13,099 s each on 4 vCPUs (AMD EPYC).", "r²SCAN+rVV10 relaxation in VASP, 6 runs (97 to 102 atoms): 260 to 611 s each on 16 vCPUs (AMD EPYC, Intel Xeon).", "r²SCAN response to a field in VASP, 4 runs (97 to 102 atoms): 1,410 to 2,340 s each on 16 vCPUs (AMD EPYC, Intel Xeon).", "r²SCAN+rVV10 force constants in VASP, 4 runs (97 to 102 atoms): 652 to 970 s each on 16 vCPUs (AMD EPYC).", "r²SCAN+rVV10 elastic constants in VASP, 6 runs (97 to 102 atoms): 1,179 to 2,911 s each on 16 vCPUs (AMD EPYC).", "HSE06 levels in VASP, 4 runs (97 to 102 atoms): 226 to 531 s each on 16 vCPUs (AMD EPYC, Intel Xeon).", "r²SCAN optical spectrum in VASP, 4 runs (97 to 102 atoms): 616 to 1,304 s each on 16 vCPUs (AMD EPYC)."]}